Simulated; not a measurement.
{"film": "amorphous InGaZnO₄ of low density (5.24 g/cm³)", "defect": "one added H", "series": "Added H atoms in amorphous InGaZnO₄ of low density (5.24 g/cm³), from site to site", "method": "Plane-wave PAW DFT in our DFT code, at the one k-point (¼, ¼, ¼) and at the film's own fixed lattice. r²SCAN found the structures, with the middle of a smooth cutoff at 330 eV in the searches and then at 540 eV. HSE06, DD-PBE0 and HISS are single points at those structures, at 510 eV. DD-PBE0 has 1/ε∞ = 0.307 of exact exchange, by the film's calculated ε∞, and HISS is a double range-separated hybrid. An even number of electrons was relaxed without spin, and then tested for a lower magnetic state in r²SCAN, but in the hybrids only at saddles with a narrow gap. \"HSE06, relaxed\" is no single point, but has each structure converged again in HSE06. At each charge DFT relaxed starting structures about the site, and for a full shell that stayed there a learned potential proposed more. The lowest form at the site was taken, which needn't be the lowest in the cell. Where hops were searched, it then settled, step by step, into any lower minimum that it reaches with its electrons kept, either over less than 0.2 eV or, if that minimum is no hop away, by a way no higher than its lowest hop. Values are for the settled form unless they say otherwise. H was searched throughout one sphere, of radius 3.5 Å about an O, so its forms lie at different places. At +1 it's a hydroxyl. At −1 it was searched as H⁻ on metal, and separately as a hydroxyl beside two electrons that metals trap within 4.2 Å of the H, and a level takes the lower of those in each method unless it says otherwise. That second search mostly began by drawing two metals together as the O between them made way. It had no learned potential, hops or settling, so how fast its form arises is unknown, and charge 0 wasn't started from it. A hop moves an O or H by over 1.5 Å to another site, or changes what an H is bonded to. It keeps any trapped electrons at every minimum and saddle on its way, and in r²SCAN has a barrier back of at least 0.15 eV. Its barrier is r²SCAN's highest saddle over the start, with no zero-point energy or correction for images. Where it has several, those within 0.1 eV of that one were tested too, and some lower ones, as where its prefactor is large. Its rate adds the waiting time over any of them that lengthens the wait by a quarter or more in some method. An untested one may still be the slowest. A rate is along that one way, and counts no time in any minimum but the start. A hop's end may fall further. A single hop may be undone, so these aren't the activation energies of diffusion. Climbing-image nudged elastic bands (NEBs) ran towards the likeliest neighbouring minima. A saddle was sought at each hump, and any that converged was relaxed down both sides, until saddles, or NEBs with no hump, joined the two ends, or a few rounds had run. The lowest hops found are given, with each sort of end in turn. Rates are from harmonic transition-state theory with quantum modes and no thermal expansion, times Skodje and Truhlar's tunnelling factor for a parabolic barrier. A prefactor is one saddle's rate divided by exp(−barrier/kT), so it includes the zero-point energy, which the barrier leaves out. Every method's rate has r²SCAN's prefactor, in which any other mode within 15 cm⁻¹ of zero counts as 15. The modes are the whole cell's, at the lower cutoff. Structures and charges are r²SCAN's. In, Ga and Zn count as bonded to O within 2.65, 2.35 and 2.5 Å, and to H within 2.45, 2.2 and 2.25. A bond to O is broken or made if it passes that by 0.15 Å on both sides. Coordinates are in Å from the O, the vacant site, the H or the middle of two H.", "film's_making": "The film is modelled by 8 cubic, periodic and stoichiometric cells of 168 atoms, with no surface and no hydrogen of their own. A learned potential cooled each from a melt, at 10 K/ps from 1,900 to 700 K, in a swollen box that it then released, which left it less dense, with wider voids. r²SCAN relaxed the cells to zero pressure, though a cube keeps a shear stress of about 1 GPa, and aged them: it put a vacancy (neutral, and +2) or a proton at each O, or a hydride beside each metal atom, relaxed, undid that and relaxed again, and kept any form that was over 0.04 eV lower with no O–O or metal–metal bond. A wider search can still find lower ones. A sputtered or ALD film isn't made so, and its structure may differ.", "known_errors": "At 34 sites r²SCAN's search was repeated with twice the effort and another seed. Of their 50 lowest barriers, 37 stayed within 0.05 eV. The rest moved by a median of 24%, and three several-fold, mostly as the defect began in another form. At the full cutoff and with opposite finite differences, 12 hops' r²SCAN prefactors moved by 0.08 of a decade (root mean square; 20%), but the harmonic approximation itself wasn't tested. Converged again in cells eight times as large, in r²SCAN at the lower cutoff, 61 barriers moved by 0.10 eV (root mean square; 12% of their mean), and most where the defect rearranges the film widely. Nine more had saddles whose filled level lay over r²SCAN's conduction edge or within 0.3 eV of it, and at least four of those ionised. Even with their electrons kept at the defect, the nine fell by 25% on average (17% in HSE06 at those structures), and two by over 75%. At the same structures, 31 r²SCAN barriers differed in VASP by 0.05 eV (root mean square; 6%). Against the RPA at the same structures, 36 barriers of defects with H were on average 12% lower in r²SCAN, and 7 to 8% in HSE06 and DD-PBE0, while HISS's scattered by 12%. For 24 of bare vacancies, the root mean square difference was 5% in HSE06 and DD-PBE0, 10% in r²SCAN and 14% in HISS. ", "lab_check": "We found no measurement of single hops in a film, or of H⁻'s, so only H⁺'s long-range diffusion was tested. For H⁺ in crystalline In₂O₃, HSE06's diffusivity at 450 °C was 6 times the measured one, within our bar of 30 times, but its activation energy was 44% (0.21 eV) too high, which misses our bar of 25%. In amorphous InGaZnO₄, HSE06's diffusivity (a geometric mean of eight cells) was off from four measured ones by a factor of 12 (from the logarithms' root mean square), within the bar of 30, being about 12 times too low at 100 °C and 19 times too high at 400. Its activation energy was 54% (0.44 eV) over the slope through those four, which misses the bar of 25%, and the other methods' were 46 to 68% over. The search was widened after the first comparison, in which HSE06 had a factor of 14 and 61%. The four are from one study, by way of a later paper's figure, of films rich in H whose ratio we took to be 1:1:1, and don't lie on one line: deuterium's slope up to 200 °C is 0.89 eV, and H's from 300 °C is 1.29. In crystalline ZnO, where we set no bar as measured slopes disagree, HSE06's diffusivity at 300 °C was about 85 times two measured ones, which traps may lower. Models of films' anneals and transistors' drift that were built on like calculations have missed their tests against measurements.", "cell": {"atoms": "In24 Ga24 Zn24 O96", "side_Å": 13.47, "film's_density_g/cm³": 5.24}, "site": "cell 3, site 79, an O that was chosen at random, apart from its cell's others", "charges": [{"charge": "+1", "start": {"hydrogen_is": "a hydroxyl", "hydrogen": [{"nearest_O_Å": 0.97, "next_O_Å": 2.13, "between_those_O_Å": 3.05, "nearest_O's_metals": "Zn at 2.12 Å (4 O), In at 2.25 Å (5 O), In at 2.40 Å (6 O)", "Bader_charge_e": 0.59}]}, "search": "17 relaxations at neighbouring places, 41 NEBs and 49 saddles", "hops": [{"hop": "the proton moves to another O", "saddles_on_the_way": 5, "H_moves_Å": [1.96], "film's_change": {"furthest_move": "Zn by 1.42 Å", "move_over_0.5_Å": "4 Zn, 2 In and 6 O", "bonds_broken": "3 In–O and 3 Zn–O", "bonds_made": "2 In–O and 4 Zn–O"}, "saddle": {"its_unstable_mode_moves_most": "H", "hydrogen": [{"nearest_O_Å": 1.194, "next_O_Å": 1.31, "between_those_O_Å": 2.49, "nearest_O's_metals": "In at 2.11 Å (4 O), In at 2.28 Å (5 O), In at 2.34 Å (6 O)", "Bader_charge_e": 0.61}], "atoms_within_3.5_Å_of_the_moving_H_xyz": "H 0.00 0.00 0.00; O 0.23 0.07 -1.17; O -0.11 0.17 1.29; In 2.24 0.65 -0.92; Zn 0.29 2.18 1.28; In -1.20 1.85 -1.69; O -2.60 0.82 -0.58; In -2.12 -0.20 1.87; O 2.25 1.38 1.04; O 0.05 2.96 -0.41; In 1.92 -0.14 2.50; In -0.57 -1.23 -2.86", "imaginary_wavenumber_cm⁻¹": 974}, "end": {"hydrogen_is": "a hydroxyl", "hydrogen": [{"nearest_O_Å": 0.986, "next_O_Å": 2.03, "between_those_O_Å": 2.93, "nearest_O's_metals": "In at 2.16 Å (4 O), In at 2.34 Å (5 O), In at 2.42 Å (6 O)", "Bader_charge_e": 0.6}]}, "end_over_the_start_eV": {"r²SCAN": 0.47, "HSE06": 0.54, "DD-PBE0": 0.55, "HISS": 0.6, "HSE06, relaxed": 0.53}, "barrier_eV": {"r²SCAN": 0.66, "HSE06": 0.72, "DD-PBE0": 0.77, "HISS": 0.87, "HSE06, relaxed": 0.71}, "barrier's_range_across_methods": {"eV": 0.21, "percent_of_their_mean": 28}, "zero-point_change_eV": -0.12, "rates": {"100 °C": {"prefactor_THz": 560.0, "log10_of_the_rate_per_second": {"r²SCAN": 5.8, "HSE06": 5.0, "DD-PBE0": 4.4, "HISS": 3.0, "HSE06, relaxed": 5.2}, "range_in_decades": 2.8, "H's_rate_over_D's": 4.0}, "250 °C": {"prefactor_THz": 170.0, "log10_of_the_rate_per_second": {"r²SCAN": 7.9, "HSE06": 7.3, "DD-PBE0": 6.9, "HISS": 5.9, "HSE06, relaxed": 7.4}, "range_in_decades": 2.0, "H's_rate_over_D's": 2.8}, "400 °C": {"prefactor_THz": 90.0, "log10_of_the_rate_per_second": {"r²SCAN": 9.0, "HSE06": 8.5, "DD-PBE0": 8.2, "HISS": 7.4, "HSE06, relaxed": 8.6}, "range_in_decades": 1.6, "H's_rate_over_D's": 2.3}}}, {"hop": "the proton moves to another O", "saddles_on_the_way": 3, "H_moves_Å": [1.24], "film's_change": {"furthest_move": "Zn by 1.48 Å", "move_over_0.5_Å": "3 Zn, 10 O, 3 In and 2 Ga", "bonds_broken": "3 In–O and 3 Zn–O", "bonds_made": "6 In–O and 2 Zn–O"}, "saddle": {"its_unstable_mode_moves_most": "H", "hydrogen": [{"nearest_O_Å": 1.164, "next_O_Å": 1.32, "between_those_O_Å": 2.4, "nearest_O's_metals": "Ga at 1.86 Å (4 O), Zn at 2.07 Å (4 O), In at 2.29 Å (6 O)", "Bader_charge_e": 0.62}], "atoms_within_3.5_Å_of_the_moving_H_xyz": "H 0.00 0.00 0.00; O -0.80 -0.75 0.38; O 0.39 1.23 -0.27; In -1.75 1.25 -0.22; Zn 0.48 -1.54 1.81; O 2.03 -0.90 0.98; In 2.46 1.03 0.75; Ga -1.26 -2.48 -0.12; O -1.92 1.89 1.89; O 0.14 -3.29 0.75; Zn 0.74 3.27 -0.50", "imaginary_wavenumber_cm⁻¹": 953}, "end": {"hydrogen_is": "a hydroxyl", "hydrogen": [{"nearest_O_Å": 0.983, "next_O_Å": 2.08, "between_those_O_Å": 2.7, "nearest_O's_metals": "Ga at 1.88 Å (4 O), Zn at 2.21 Å (4 O), In at 2.31 Å (6 O)", "Bader_charge_e": 0.62}]}, "end_over_the_start_eV": {"r²SCAN": 0.67, "HSE06": 0.9, "DD-PBE0": 0.92, "HISS": 1.04, "HSE06, relaxed": 0.91}, "barrier_eV": {"r²SCAN": 0.87, "HSE06": 1.11, "DD-PBE0": 1.15, "HISS": 1.31}, "barrier's_range_across_methods": {"eV": 0.44, "percent_of_their_mean": 39}, "zero-point_change_eV": -0.14, "rates": {"100 °C": {"prefactor_THz": 120.0, "log10_of_the_rate_per_second": {"r²SCAN": 2.3, "HSE06": -0.9, "DD-PBE0": -1.5, "HISS": -3.6}, "range_in_decades": 5.9, "H's_rate_over_D's": 4.0}, "250 °C": {"prefactor_THz": 34.0, "log10_of_the_rate_per_second": {"r²SCAN": 5.1, "HSE06": 2.8, "DD-PBE0": 2.4, "HISS": 0.9}, "range_in_decades": 4.2, "H's_rate_over_D's": 2.8}, "400 °C": {"prefactor_THz": 17.0, "log10_of_the_rate_per_second": {"r²SCAN": 6.7, "HSE06": 4.9, "DD-PBE0": 4.6, "HISS": 3.4}, "range_in_decades": 3.3, "H's_rate_over_D's": 2.3}}, "notes": ["At the saddle, relaxing in HSE06 led to another structure, with a move of 0.5 Å, so that has no value."]}, {"hop": "the proton moves to another O", "saddles_on_the_way": 3, "H_moves_Å": [2.29], "film's_change": {"furthest_move": "Zn by 1.57 Å", "move_over_0.5_Å": "4 Zn, 11 O, 4 In and 2 Ga", "bonds_broken": "3 In–O and 4 Zn–O", "bonds_made": "5 In–O and 3 Zn–O"}, "saddle": {"its_unstable_mode_moves_most": "H", "hydrogen": [{"nearest_O_Å": 1.158, "next_O_Å": 1.37, "between_those_O_Å": 2.46, "nearest_O's_metals": "Zn at 1.97 Å (4 O), In at 2.06 Å (5 O), Zn at 2.12 Å (4 O)", "Bader_charge_e": 0.61}], "atoms_within_3.5_Å_of_the_moving_H_xyz": "H 0.00 0.00 0.00; O 0.69 -0.63 0.68; O -0.51 1.17 -0.50; In 1.70 1.16 0.65; Zn -0.77 -1.45 1.71; O -2.22 -0.91 0.55; In -2.60 1.00 -0.29; Zn 2.29 -1.94 1.14; O 1.82 2.54 -0.90; Zn -0.31 3.19 -0.64; O -0.91 -3.28 0.63", "imaginary_wavenumber_cm⁻¹": 984}, "end": {"hydrogen_is": "a hydroxyl", "hydrogen": [{"nearest_O_Å": 0.969, "next_O_Å": 2.61, "between_those_O_Å": 2.88, "nearest_O's_metals": "Zn at 2.02 Å (4 O), Zn at 2.06 Å (4 O), In at 2.15 Å (5 O)", "Bader_charge_e": 0.59}]}, "end_over_the_start_eV": {"r²SCAN": 0.21, "HSE06": 0.43, "DD-PBE0": 0.45, "HISS": 0.54, "HSE06, relaxed": 0.44}, "barrier_eV": {"r²SCAN": 0.95, "HSE06": 1.15, "DD-PBE0": 1.2, "HISS": 1.33, "HSE06, relaxed": 1.07}, "barrier's_range_across_methods": {"eV": 0.38, "percent_of_their_mean": 33}, "zero-point_change_eV": -0.14, "rates": {"100 °C": {"prefactor_THz": 1500.0, "log10_of_the_rate_per_second": {"r²SCAN": 2.3, "HSE06": -0.3, "DD-PBE0": -1.0, "HISS": -2.8, "HSE06, relaxed": 0.7}, "range_in_decades": 5.1, "H's_rate_over_D's": 4.9}, "250 °C": {"prefactor_THz": 350.0, "log10_of_the_rate_per_second": {"r²SCAN": 5.4, "HSE06": 3.5, "DD-PBE0": 3.0, "HISS": 1.7, "HSE06, relaxed": 4.3}, "range_in_decades": 3.7, "H's_rate_over_D's": 3.0}, "400 °C": {"prefactor_THz": 170.0, "log10_of_the_rate_per_second": {"r²SCAN": 7.1, "HSE06": 5.7, "DD-PBE0": 5.3, "HISS": 4.3, "HSE06, relaxed": 6.2}, "range_in_decades": 2.8, "H's_rate_over_D's": 2.4}}}]}, {"charge": "−1", "start": {"hydrogen_is": "H on metal", "hydrogen": [{"nearest_O_Å": 2.352, "its_metals": "In at 1.79 Å (5 O), In at 1.92 Å (4 O)", "Bader_charge_e": -0.41}]}, "search": "22 relaxations at neighbouring places, 17 NEBs and 20 saddles", "ionising": "It can give electrons to the conduction band, as it becomes a hydroxyl. In r²SCAN the lowest such way found has its top 1.03 eV over the start. That is only an upper bound, and has no rate, since the band lies well over its true edge at this k-point.", "hops": [{"hop": "H moves among the metals", "saddles_on_the_way": 1, "H_moves_Å": [3.08], "film's_change": {"furthest_move": "O by 1.07 Å", "move_over_0.5_Å": "3 O", "bonds_broken": "1 In–O", "bonds_made": "1 In–O"}, "saddle": {"its_unstable_mode_moves_most": "O", "hydrogen": [{"nearest_O_Å": 1.676, "its_metals": "In at 1.72 Å (3 O)", "Bader_charge_e": -0.14}], "moving_O's_metals": "Ga at 1.79 Å (4 O), Ga at 1.79 Å (4 O)", "atoms_within_3.5_Å_of_the_moving_O_xyz": "O 0.00 0.00 0.00; H 0.25 0.34 1.62; Ga 1.31 0.04 -1.22; Ga -1.71 -0.49 -0.16; O 0.77 1.59 -2.22; O -2.13 0.10 -1.91; Ga -1.11 1.66 -2.15; O 1.29 -1.45 -2.25; O -2.82 0.54 0.92; O -2.17 -2.13 0.48; O 2.92 0.67 -0.75; O -1.61 2.66 -0.64; In -0.45 3.12 1.05; In 0.44 0.36 3.33", "imaginary_wavenumber_cm⁻¹": 48}, "end": {"hydrogen_is": "H on metal", "hydrogen": [{"nearest_O_Å": 2.477, "its_metals": "In at 1.82 Å (5 O), Zn at 2.20 Å (5 O)", "Bader_charge_e": -0.42}]}, "end_over_the_start_eV": {"r²SCAN": 0.32, "HSE06": 0.27, "DD-PBE0": 0.27, "HISS": 0.28}, "barrier_eV": {"r²SCAN": 0.54, "HSE06": 0.39, "DD-PBE0": 0.38, "HISS": 0.32, "HSE06, relaxed": 0.4}, "barrier's_range_across_methods": {"eV": 0.23, "percent_of_their_mean": 56}, "zero-point_change_eV": -0.02, "rates": {"100 °C": {"prefactor_THz": 24.0, "log10_of_the_rate_per_second": {"r²SCAN": 6.0, "HSE06": 8.1, "DD-PBE0": 8.3, "HISS": 9.1, "HSE06, relaxed": 8.0}, "range_in_decades": 3.1, "H's_rate_over_D's": 1.4}, "250 °C": {"prefactor_THz": 21.0, "log10_of_the_rate_per_second": {"r²SCAN": 8.1, "HSE06": 9.6, "DD-PBE0": 9.7, "HISS": 10.3, "HSE06, relaxed": 9.5}, "range_in_decades": 2.2, "H's_rate_over_D's": 1.2}, "400 °C": {"prefactor_THz": 20.0, "log10_of_the_rate_per_second": {"r²SCAN": 9.2, "HSE06": 10.4, "DD-PBE0": 10.5, "HISS": 10.9, "HSE06, relaxed": 10.3}, "range_in_decades": 1.7, "H's_rate_over_D's": 1.1}}, "notes": ["At the end, relaxing in HSE06 led to another structure, with a move of 1.2 Å, so that has no value.", "In HISS there is little or no barrier back, so the end wouldn't last."]}, {"hop": "from H on metal to a hydroxyl", "saddles_on_the_way": 1, "H_moves_Å": [1.59], "film's_change": {"furthest_move": "O by 0.55 Å", "move_over_0.5_Å": "1 O", "bonds_broken": "1 In–O"}, "saddle": {"its_unstable_mode_moves_most": "H", "hydrogen": [{"nearest_O_Å": 1.487, "its_metals": "In at 1.80 Å (3 O)", "Bader_charge_e": -0.04}], "atoms_within_3.5_Å_of_the_moving_H_xyz": "H 0.00 0.00 0.00; O -0.14 -0.87 -1.19; In 0.17 0.06 1.79; Ga -1.94 -1.05 -1.42; Ga 1.09 -0.47 -2.45; In -0.64 2.71 -0.22; O -3.00 0.00 -0.32; O -1.62 2.07 1.53; O 1.35 2.83 -0.61; O 1.65 -1.29 2.42; O 2.67 0.22 -1.96; O 1.18 1.73 2.60; O -1.83 2.13 -1.85; O -1.38 -0.71 3.02", "imaginary_wavenumber_cm⁻¹": 750}, "end": {"hydrogen_is": "a hydroxyl", "hydrogen": [{"nearest_O_Å": 1.002, "next_O_Å": 3.02, "between_those_O_Å": 3.13, "nearest_O's_metals": "Ga at 1.88 Å (4 O), Ga at 1.90 Å (4 O)", "Bader_charge_e": 0.48}], "trapped_electrons": {"of_the_highest_filled_level": "In with 3 O has 21% (and gains 0.80 e), In with 4 O has 5% (and gains 0.16 e)", "closest_of_those_metals": "In–In at 3.20 Å, against 3.38 in the perfect film"}}, "end_over_the_start_eV": {"r²SCAN": 0.09, "HSE06": 0.0, "DD-PBE0": 0.07, "HISS": 0.16}, "barrier_eV": {"r²SCAN": 0.55, "HSE06": 0.47, "DD-PBE0": 0.5, "HISS": 0.53}, "barrier's_range_across_methods": {"eV": 0.08, "percent_of_their_mean": 15}, "zero-point_change_eV": -0.07, "rates": {"100 °C": {"prefactor_THz": 730.0, "log10_of_the_rate_per_second": {"r²SCAN": 7.4, "HSE06": 8.5, "DD-PBE0": 8.1, "HISS": 7.7}, "range_in_decades": 1.1, "H's_rate_over_D's": 2.6}, "250 °C": {"prefactor_THz": 410.0, "log10_of_the_rate_per_second": {"r²SCAN": 9.3, "HSE06": 10.0, "DD-PBE0": 9.8, "HISS": 9.5}, "range_in_decades": 0.8, "H's_rate_over_D's": 1.9}, "400 °C": {"prefactor_THz": 320.0, "log10_of_the_rate_per_second": {"r²SCAN": 10.4, "HSE06": 11.0, "DD-PBE0": 10.7, "HISS": 10.5}, "range_in_decades": 0.6, "H's_rate_over_D's": 1.7}}, "notes": ["At the saddle, relaxing in HSE06 led to another structure, with a move of 0.6 Å, so that has no value.", "At the end, in r²SCAN, the highest filled level lies over the conduction edge or within 0.3 eV of it, so in a larger cell the band may take its electrons.", "At the end, relaxing in HSE06 led to another structure, with a move of 0.5 Å, so that has no value."]}]}], "note_on_the_runs": "A run of rough relaxations has up to four, with the time of all and the steps of the longest.", "run_times": ["rough r²SCAN relaxations of a search, in our DFT code, 11 runs (169 atoms): 93 to 615 s each on 8 vCPUs (AMD EPYC).", "rough r²SCAN bands, with their saddles and descents, in our DFT code, 58 runs (169 atoms): 142 to 3,292 s each on 8 vCPUs (AMD EPYC, Intel Xeon).", "r²SCAN saddle search and single point, in our DFT code, 6 runs (169 atoms): 277 to 416 s each on 8 vCPUs (AMD EPYC).", "single points in HSE06, DD-PBE0, HISS, with the search for lower states, in our DFT code, 10 runs (169 atoms): 41 to 151 s each on one H200.", "HSE06 saddle search and single point, in our DFT code (169 atoms): 48 s on one H100.", "r²SCAN relaxation and single point, in our DFT code, 5 runs (169 atoms): 198 to 273 s each on 8 vCPUs (AMD EPYC).", "HSE06 relaxation and single point, in our DFT code, 4 runs (169 atoms): 24 to 35 s each on one H200.", "the whole cell's rough r²SCAN force constants, by finite differences, in our DFT code, 6 runs (169 atoms): 177 to 206 s each on one H200.", "HSE06 saddle search and single point, in our DFT code, 4 runs (169 atoms): 30 to 77 s each on one H200.", "the whole cell's rough r²SCAN force constants, by finite differences, in our DFT code (169 atoms): 208 s on one H100.", "HSE06 relaxation and single point, in our DFT code (169 atoms): 34 s on one H100."]}